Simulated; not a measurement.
{"material": "amorphous SiO₂/largely crystalline HfO₂ with an oxide layer of 75% U and 25% Al", "family": "dipole layers between amorphous silica and largely crystalline hafnia", "design": {"dopant": "U", "codopant": "Al", "share": 25}, "added_cations_1e14_per_cm2": {"Al": 1.81, "U": 5.44}, "method": "Learned potentials made this structure. NEP89 quenched the two films, and PET-MAD relaxed them, and then, with every mass set to 25 u, melted the middle of the stack at 5000 K, held it at 3200 K for 4.5 ps, cooled it to 1400 K in 9 ps and then to 100 K, and relaxed it. r²SCAN at 500 eV (PAW, Γ point, dipole correction) then relaxed it for up to 12 steps, towards 0.12 eV/Å. Atoms tagged 0 stayed where the potentials put them, and those tagged 2 moved as one body. The undoped stacks' and crystalline oxides' values were calculated beforehand in the DFT code, with the same PAW files. A threshold shift is the vacuum step of a blank, which is the same stack with a layer of HfO₂, less this stack's.", "check_against_measurements": "This method missed its check: for six elements, differences between mean shifts were 0.32 V off, where 0.25 was allowed and predicting no change gives 0.44. That supports a large change's direction, and not its size. The other quantities are unchecked. Measured with Al alone, in other stacks: +40 mV for each 10¹⁴/cm² (Suarez-Segovia et al., IEEE Electron Device Letters), and +0.12 V for 0.56 nm of its oxide (Zheng et al., IEEE Transactions on Electron Devices, 2022). No measured shift was compared for U.", "limits": "There is no silicon channel, gate metal or fixed charge, and the layer was put at the interface by hand. The potentials have no explicit long-range electrostatics. PET-MAD's energies favour large dipoles more than r²SCAN's do, so it probably exaggerates differences between layers. The slab's free faces can set its gap. The melt's height is fixed by an assumed volume for each oxide, which the added thickness mostly repeats.", "note": "This is one small glass. Its step scatters from glass to glass by 0.6 to 1.2 V, depending on the layer, so only the mean of many is a prediction. A state's shares are as the DFT code divides it among the atoms, and another division would give other shares.", "zero_of_the_shifts": "The blank only adds HfO₂ to HfO₂, which should shift nothing, yet its vacuum step lies 0.26 ± 0.05 V from that of the stack with no layer, for an unknown cause. So the zero of these shifts is unsure by about that much, and those from the blank were mostly more negative than the measured ones. This layer's mean shift is negative from the blank and positive from the stack with no layer, so the calculation doesn't show which way it moves a threshold.", "threshold_shift_of_all_cells_V": {"mean": -0.113, "standard_error": 0.063, "cells": 118, "mean_from_the_stack_with_no_layer": 0.161}, "r2SCAN": {"vacuum_step_hafnia_less_silica_eV": -1.699, "slab_gap_eV": 1.392, "highest_filled_state_shares": {"Si": 0.01, "O": 0.82, "Hf": 0.01, "Al": 0.01, "U": 0.15}, "lowest_empty_state_shares": {"Si": 0.0, "O": 0.11, "Hf": 0.0, "Al": 0.0, "U": 0.89}, "threshold_shift_V": 0.171, "largest_force_left_eV_per_angstrom": 0.105, "dopants": {"Al": {"effective_coordination_number": 4.39, "oxygen_bond_angstrom": 1.842, "share_of_its_oxygens_on_Si": 0.0, "share_of_its_oxygens_on_Hf": 0.89}, "U": {"effective_coordination_number": 4.54, "oxygen_bond_angstrom": 2.008, "share_of_its_oxygens_on_Si": 0.19, "share_of_its_oxygens_on_Hf": 0.56}}, "Si_O_Si_bridges": 45, "oxygens_on_one_Si": 6, "O_O_bonds": 0}, "structure_from_the_learned_potentials": {"cell_angstrom": [10.5, 10.5, 30.0], "elements": "Si O O O O O O O O O Si O Si O O Si Si Si O O O O Si O O O O O Si O O Si O O O Si Si O O O O O O O O Si O Si O O Si Si Si O Si Si Si Si O O Si O O Si O O O Si O O Si O O O Hf Hf Hf O O Hf Hf O O O O Hf O O O Hf O O Hf O O O Hf O O Hf Hf Hf O Hf O O O O Hf O Hf O O O Hf Hf O O O O Hf O Hf O Hf O O O O Hf O O O O O O O Hf O O O O Hf Hf O Al O O O O U U O O O O O U O O O O O O O O O O U U U O Al", "tags": "10111111100010110000100100100100111111000100100010111111100011001100011121121111111122221112121212122121122122222111212221212212122211211121122211111111111111111111111111111", "positions_angstrom": [[7.005, 4.356, 11.282], [1.604, 3.578, 8.569], [9.201, 1.428, 9.612], [0.182, 3.148, 10.835], [7.694, 5.651, 11.948], [1.619, 0.523, 10.056], [8.087, 9.652, 9.708], [5.882, 4.672, 10.176], [5.604, 9.091, 10.375], [5.848, 6.997, 8.932], [1.526, 3.075, 7.036], [8.261, 9.441, 5.304], [9.253, 2.447, 10.848], [1.726, 1.472, 6.97], [9.906, 7.088, 11.92], [0.666, 8.091, 11.719], [8.939, 3.014, 5.951], [4.393, 4.19, 6.978], [9.164, 0.213, 7.428], [5.529, 4.785, 5.919], [3.727, 9.227, 13.654], [5.599, 0.946, 6.133], [9.341, 0.075, 5.81], [1.029, 3.378, 13.937], [7.541, 5.536, 7.489], [2.897, 3.779, 6.372], [4.796, 3.139, 14.368], [0.413, 10.182, 5.548], [8.28, 0.438, 8.748], [2.014, 7.291, 12.108], [4.138, 5.215, 8.21], [7.196, 8.347, 5.937], [1.665, 5.255, 10.589], [7.575, 8.204, 11.789], [4.167, 0.708, 10.502], [7.886, 0.824, 13.017], [1.616, 9.503, 9.415], [6.456, 3.482, 12.502], [1.435, 9.415, 7.788], [3.192, 10.084, 5.9], [8.231, 4.339, 5.247], [8.984, 1.785, 12.31], [5.116, 2.912, 7.673], [6.744, 0.899, 8.463], [8.397, 6.762, 9.684], [7.1, 5.345, 5.929], [7.702, 2.66, 6.974], [7.386, 6.855, 8.433], [3.061, 8.89, 9.821], [7.171, 6.848, 5.249], [1.511, 3.729, 10.156], [4.925, 5.794, 9.51], [2.745, 1.288, 11.003], [8.12, 3.524, 10.491], [4.373, 9.819, 9.703], [8.431, 6.925, 11.31], [7.049, 9.446, 10.936], [1.708, 10.411, 6.532], [7.702, 8.119, 7.466], [9.097, 1.572, 5.159], [6.398, 3.112, 14.067], [3.151, 5.004, 12.837], [4.488, 10.1, 8.129], [6.295, 1.896, 7.271], [0.54, 8.564, 10.15], [2.5, 9.644, 16.406], [5.653, 8.899, 5.954], [4.717, 10.113, 6.52], [10.487, 3.394, 6.462], [2.765, 2.882, 10.73], [2.733, 5.946, 11.609], [3.995, 6.349, 10.676], [4.618, 5.997, 24.841], [8.503, 5.53, 20.384], [10.302, 2.636, 19.036], [6.057, 9.5, 23.314], [2.711, 1.1, 17.165], [1.133, 2.127, 17.614], [5.339, 5.174, 17.095], [7.49, 0.797, 20.676], [2.407, 7.884, 20.753], [0.738, 9.392, 12.652], [6.34, 2.638, 21.23], [3.483, 2.444, 20.735], [2.176, 5.999, 24.79], [0.806, 2.499, 23.309], [9.869, 9.499, 24.841], [4.942, 0.75, 23.023], [8.225, 10.48, 18.791], [4.947, 2.756, 19.379], [3.022, 1.362, 15.18], [10.191, 7.749, 23.026], [1.658, 7.855, 17.032], [4.943, 7.748, 23.028], [6.504, 4.029, 19.171], [10.192, 4.25, 23.025], [7.142, 4.217, 17.122], [2.176, 2.5, 24.782], [9.102, 7.623, 19.314], [8.722, 4.248, 24.418], [6.06, 2.499, 23.319], [9.563, 5.697, 18.489], [9.869, 5.998, 24.841], [4.816, 9.461, 19.644], [6.41, 7.704, 18.952], [4.942, 4.248, 23.027], [2.218, 0.747, 22.827], [5.59, 7.328, 15.357], [0.808, 6.0, 23.315], [2.176, 9.503, 24.787], [3.47, 4.247, 24.415], [7.427, 2.502, 24.797], [7.47, 4.244, 22.834], [1.34, 8.168, 19.046], [2.156, 4.201, 20.609], [7.533, 7.425, 20.73], [7.47, 0.754, 22.834], [0.993, 2.532, 21.068], [7.469, 7.749, 22.833], [4.617, 9.498, 24.838], [3.47, 0.747, 24.412], [6.967, 1.561, 14.148], [6.056, 5.998, 23.317], [8.576, 10.038, 13.74], [3.471, 7.747, 24.416], [7.427, 9.502, 24.787], [6.282, 9.328, 21.104], [2.22, 4.25, 22.828], [3.326, 6.793, 17.121], [8.722, 7.748, 24.417], [9.87, 2.498, 24.838], [10.191, 0.748, 23.023], [8.8, 9.51, 21.049], [0.63, 8.248, 15.116], [4.618, 2.496, 24.841], [1.025, 9.445, 21.222], [6.245, 5.944, 21.26], [2.258, 0.738, 20.722], [7.427, 6.0, 24.79], [5.871, 0.854, 19.396], [1.566, 6.059, 21.18], [2.22, 7.748, 22.832], [0.807, 9.499, 23.313], [8.723, 0.748, 24.417], [0.612, 0.392, 14.772], [3.57, 5.033, 17.337], [3.974, 7.666, 19.627], [3.183, 0.19, 18.984], [7.574, 8.951, 16.447], [8.744, 0.655, 16.161], [2.813, 3.306, 14.141], [2.222, 10.06, 14.128], [4.241, 2.271, 17.62], [3.458, 4.454, 19.057], [7.179, 4.002, 15.129], [6.796, 2.139, 17.18], [2.553, 1.201, 12.599], [5.854, 7.327, 17.104], [9.04, 3.799, 17.883], [0.506, 0.635, 19.471], [0.567, 4.452, 19.353], [6.932, 0.266, 11.846], [7.833, 6.092, 17.318], [0.31, 6.417, 17.204], [10.381, 9.321, 17.313], [2.812, 4.236, 15.979], [3.545, 9.66, 21.205], [5.274, 9.55, 17.481], [9.607, 9.494, 15.422], [6.916, 0.271, 17.036], [10.02, 9.412, 19.443], [8.779, 2.2, 20.28], [7.194, 4.343, 20.86]]}, "structure_after_r2SCAN": {"cell_angstrom": [10.5, 10.5, 30.0], "elements": "Si O O O O O O O O O Si O Si O O Si Si Si O O O O Si O O O O O Si O O Si O O O Si Si O O O O O O O O Si O Si O O Si Si Si O Si Si Si Si O O Si O O Si O O O Si O O Si O O O Hf Hf Hf O O Hf Hf O O O O Hf O O O Hf O O Hf O O O Hf O O Hf Hf Hf O Hf O O O O Hf O Hf O O O Hf Hf O O O O Hf O Hf O Hf O O O O Hf O O O O O O O Hf O O O O Hf Hf O Al O O O O U U O O O O O U O O O O O O O O O O U U U O Al", "tags": "10111111100010110000100100100100111111000100100010111111100011001100011121121111111122221112121212122121122122222111212221212212122211211121122211111111111111111111111111111", "positions_angstrom": [[6.916, 4.374, 11.344], [1.604, 3.578, 8.569], [9.168, 1.452, 9.615], [0.128, 3.168, 10.83], [7.621, 5.681, 11.962], [1.562, 0.459, 10.091], [8.101, 9.646, 9.702], [5.866, 4.663, 10.165], [5.601, 9.089, 10.362], [5.848, 6.997, 8.932], [1.526, 3.075, 7.036], [8.261, 9.441, 5.304], [9.222, 2.421, 10.887], [1.726, 1.472, 6.97], [9.884, 7.011, 11.912], [0.634, 8.017, 11.704], [8.939, 3.014, 5.951], [4.393, 4.19, 6.978], [9.164, 0.213, 7.428], [5.529, 4.785, 5.919], [3.441, 9.281, 13.902], [5.599, 0.946, 6.133], [9.341, 0.075, 5.81], [0.915, 3.512, 13.874], [7.541, 5.536, 7.489], [2.897, 3.779, 6.372], [4.621, 2.888, 14.411], [0.413, 10.182, 5.548], [8.28, 0.438, 8.748], [1.992, 7.253, 12.124], [4.138, 5.215, 8.21], [7.196, 8.347, 5.937], [1.676, 5.217, 10.608], [7.586, 8.226, 11.778], [4.103, 0.658, 10.56], [7.826, 0.824, 13.002], [1.601, 9.456, 9.411], [6.244, 3.646, 12.599], [1.435, 9.415, 7.788], [3.192, 10.084, 5.9], [8.231, 4.339, 5.247], [9.022, 1.692, 12.338], [5.116, 2.912, 7.673], [6.744, 0.899, 8.463], [8.391, 6.75, 9.688], [7.1, 5.345, 5.929], [7.702, 2.66, 6.974], [7.386, 6.855, 8.433], [3.055, 8.859, 9.807], [7.171, 6.848, 5.249], [1.482, 3.7, 10.156], [4.92, 5.795, 9.504], [2.67, 1.227, 11.045], [8.028, 3.457, 10.66], [4.356, 9.807, 9.701], [8.401, 6.918, 11.309], [7.045, 9.455, 10.91], [1.708, 10.411, 6.532], [7.702, 8.119, 7.466], [9.097, 1.572, 5.159], [6.205, 3.102, 14.104], [3.158, 4.981, 12.856], [4.488, 10.1, 8.129], [6.295, 1.896, 7.271], [0.542, 8.49, 10.141], [2.126, 9.687, 16.584], [5.653, 8.899, 5.954], [4.717, 10.113, 6.52], [10.487, 3.394, 6.462], [2.695, 2.82, 10.766], [2.736, 5.922, 11.617], [3.992, 6.338, 10.686], [4.22, 5.965, 24.983], [8.122, 5.494, 20.524], [9.925, 2.628, 19.2], [5.658, 9.468, 23.457], [2.418, 1.113, 17.291], [0.911, 2.167, 17.908], [5.012, 5.209, 17.262], [7.138, 0.803, 20.839], [2.031, 7.85, 20.897], [0.628, 9.314, 12.659], [5.922, 2.591, 21.351], [3.114, 2.425, 20.885], [1.778, 5.967, 24.932], [0.408, 2.467, 23.451], [9.47, 9.467, 24.983], [4.544, 0.718, 23.165], [7.917, 10.552, 18.928], [4.571, 2.709, 19.505], [2.559, 1.415, 15.29], [9.792, 7.717, 23.169], [1.302, 7.869, 17.16], [4.545, 7.716, 23.17], [6.128, 3.968, 19.294], [9.794, 4.218, 23.167], [6.805, 4.214, 17.262], [1.778, 2.467, 24.925], [8.751, 7.587, 19.505], [8.324, 4.215, 24.56], [5.661, 2.467, 23.462], [9.243, 5.691, 18.646], [9.47, 5.966, 24.983], [4.431, 9.43, 19.838], [6.061, 7.768, 19.141], [4.544, 4.216, 23.169], [1.82, 0.714, 22.97], [5.328, 7.309, 15.512], [0.409, 5.968, 23.457], [1.778, 9.47, 24.93], [3.072, 4.214, 24.557], [7.029, 2.47, 24.939], [7.072, 4.212, 22.976], [0.988, 8.159, 19.179], [1.803, 4.167, 20.736], [7.144, 7.372, 20.881], [7.072, 0.722, 22.976], [0.617, 2.521, 21.194], [7.071, 7.716, 22.975], [4.219, 9.466, 24.981], [3.072, 0.715, 24.555], [6.925, 1.632, 14.079], [5.658, 5.966, 23.459], [8.36, 9.988, 13.781], [3.073, 7.715, 24.558], [7.028, 9.47, 24.93], [5.892, 9.338, 21.279], [1.822, 4.218, 22.971], [2.94, 6.772, 17.224], [8.323, 7.716, 24.559], [9.472, 2.465, 24.98], [9.792, 0.716, 23.165], [8.412, 9.497, 21.181], [0.264, 8.275, 15.237], [4.219, 2.464, 24.984], [0.625, 9.414, 21.35], [5.865, 5.892, 21.388], [1.876, 0.738, 20.859], [7.029, 5.968, 24.932], [5.565, 0.794, 19.499], [1.225, 6.023, 21.299], [1.821, 7.716, 22.975], [0.409, 9.467, 23.455], [8.324, 0.716, 24.56], [0.186, 0.372, 14.826], [3.232, 5.03, 17.426], [3.604, 7.633, 19.777], [2.859, 0.237, 19.157], [7.143, 8.964, 16.7], [8.347, 0.595, 16.219], [2.668, 3.314, 14.14], [1.886, 10.1, 14.213], [4.134, 2.084, 17.667], [3.102, 4.343, 19.117], [6.838, 3.972, 15.288], [6.726, 2.12, 17.425], [2.418, 1.151, 12.646], [5.552, 7.332, 17.264], [8.709, 3.812, 18.022], [0.103, 0.622, 19.631], [0.201, 4.444, 19.512], [6.901, 0.294, 11.798], [7.473, 6.1, 17.488], [-0.057, 6.437, 17.336], [10.009, 9.328, 17.457], [2.642, 4.162, 16.04], [3.144, 9.632, 21.356], [4.866, 9.545, 17.632], [9.242, 9.495, 15.552], [6.473, 0.297, 17.298], [9.656, 9.381, 19.604], [8.383, 2.262, 20.471], [6.832, 4.287, 20.991]]}, "run_times": ["melt and quench of 2 cells with the learned potential PET-MAD, 64 runs (173 atoms): 2,999 to 6,741 s each on 4 vCPUs (AMD EPYC, Intel Xeon).", "r²SCAN relaxation, 126 runs (173 atoms): 633 to 6,068 s each on 16 vCPUs (AMD EPYC, Intel Xeon).", "HSE06 single point, 4 runs (173 atoms): 687 to 966 s each on 16 vCPUs (AMD EPYC, Intel Xeon)."]}